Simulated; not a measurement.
{"formula": "CH4LiN3", "space_group": "P2_1/c", "property": "Bader charges", "method": {"name": "r²SCAN+rVV10, with Bader's analysis of the density", "program": "our DFT code", "known_error": "In our tests on over 100 crystals, our DFT code's and VASP's mean charges of an element differed by 0.01 e in the median, and by about 0.3 e at most, in perchlorates, where our DFT code's match a calculation with all the electrons."}, "notes": ["Sites are numbered by element in the order of the structure's list, and are given only where an element's atoms differ by 0.05 e or more.", "A Bader charge is not an oxidation state: in a salt it's usually smaller, and in an alloy it also counts how the atoms share the space.", "Our own script averages the atoms' charges, and gives any maximum of the density on a bond between two like atoms of a non-metal or metalloid to those atoms.", "The remaining notes are on the crystal's structure and ground state.", "The gap in r²SCAN+rVV10 is typically 20 to 30% too narrow, by our tests."], "values": {"mean_charges_e": {"Li": 0.89, "C": 1.6, "N": -1.36, "H": 0.4}, "charges_of_unlike_sites_e": {"N1": -1.41, "N2": -1.31, "N3": -1.35, "H1": 0.36, "H2": 0.46, "H3": 0.34, "H4": 0.42}, "mean_basin_volumes_Å3": {"Li": 3.2, "C": 4.9, "N": 16.1, "H": 3.4}}, "structure": {"cell": {"a": 7.145, "b": 4.473, "c": 8.98, "beta": 102.9}, "sites": [["Li", "4e", 0.1498, 0.1202, 0.4806], ["C", "4e", 0.2502, 0.6297, 0.699], ["N", "4e", 0.1184, 0.6593, 0.1554], ["N", "4e", 0.3136, 0.0131, 0.0803], ["N", "4e", 0.3194, 0.5487, 0.8437], ["H", "4e", 0.0889, 0.565, 0.251], ["H", "4e", 0.3163, 0.631, 0.4912], ["H", "4e", 0.4244, 0.1075, 0.3493], ["H", "4e", 0.4389, 0.1284, 0.1151]], "relaxed_in": "r²SCAN+rVV10", "starting_structure": "a measured one from the Crystallography Open Database"}, "ground_state": {"method": "r²SCAN+rVV10", "program": "our DFT code", "energy_above_hull_meV_per_atom": 10, "magnetic_order": "none"}, "run_times": {"this_property": ["Our DFT code, r²SCAN+rVV10 single point with Bader charges (36 atoms, 144 k-points): 16 s on 16 vCPUs (AMD EPYC)."]}}